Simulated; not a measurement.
{"formula": "Sc6Fe2Zn", "space_group": "Immm", "property": "magnetic ordering temperature, exchange couplings and magnons", "method": {"name": "r²SCAN linear response, with a classical Monte Carlo", "program": "The DFT code and UppASD 6.0.2"}, "notes": ["These values belong to the calculated collinear order, which may well not be the real one, and another order would have others.", "The spins are turned slightly, with all the electrons free to relax, and the energy is mapped on E = −Σ J e·e over pairs of unit vectors, so a positive J favours parallel spins.", "The Curie–Weiss temperature is much rougher than an ordering temperature, and can have the wrong sign where couplings compete.", "A coupling's neighbours are the number of such pairs that an atom of its first site has, on average.", "An element's sites are numbered as they come in the structure.", "The remaining notes are on the crystal's structure and ground state.", "r²SCAN puts the magnetic metals Cr, Fe and Co too low in energy beside many of their compounds, so one that has been made can seem unstable, most of all where that element is among its competing phases.", "r²SCAN can give a metal moments that are too large, or that the real one lacks, and can choose the wrong order."], "caution": "Some of these results are doubtful; see the notes after them.", "values": {"curie_temperature_K": 440, "mean_field_temperature_K": 896, "curie_weiss_temperature_K": 892, "model_keeps_the_order": true, "magnon_bandwidth_meV": 411, "mean_spins_by_hirshfeld_partitioning_μB": {"Fe1": 2.07, "Fe2": 1.93}, "chief_couplings": [{"pair": "Fe2–Fe2", "distance_Å": 2.2, "neighbours": 1, "J_meV": 149.9}, {"pair": "Fe1–Fe1", "distance_Å": 2.29, "neighbours": 1, "J_meV": 111.6}, {"pair": "Fe1–Fe2", "distance_Å": 3.73, "neighbours": 2, "J_meV": 22.3}, {"pair": "Fe1–Fe2", "distance_Å": 5.61, "neighbours": 4, "J_meV": 7.7}, {"pair": "Fe1–Fe2", "distance_Å": 5.85, "neighbours": 2, "J_meV": 7.5}, {"pair": "Fe1–Fe2", "distance_Å": 7.18, "neighbours": 4, "J_meV": 1.6}]}, "structure": {"cell": {"a": 8.922, "b": 8.736, "c": 9.285}, "sites": [["Sc", "8l", 0, 0.3003, 0.241], ["Sc", "8m", 0.2081, 0, 0.1815], ["Sc", "8n", 0.2778, 0.3179, 0], ["Fe", "4g", 0, 0.1313, 0], ["Fe", "4i", 0, 0, 0.3817], ["Zn", "2b", 0, 0.5, 0.5], ["Zn", "2d", 0.5, 0, 0.5]], "relaxed_in": "r²SCAN", "starting_structure": "a calculated one from the Alexandria database"}, "ground_state": {"method": "r²SCAN", "program": "dft", "energy_above_hull_meV_per_atom": 70, "magnetic_order": "ferromagnetic"}, "notes_on_the_results": {"notes": ["In this calculation it is a metal. The moments on Sc1 (0.19 μB), Sc2 (0.37 μB) and Sc3 (0.47 μB) count as induced, and not as spins. Induced moments are by Hirshfeld's partitioning. The spins of Fe1 and Fe2 are given the atoms' own moments, by Hirshfeld's partitioning, since the DFT code's figure for the moment that turns with each is much smaller, or of the other sign. The magnons depend on that choice, and are rough.", "All of one atom's couplings add up to: Fe1 +225, Fe2 +238 meV. The model fades them out between 12 and 24 Å, and each sum is of the faded ones, though the chief couplings are given whole.", "In the model this order is stable against every small turn, so no spiral, canting or other order lies lower.", "The magnons are from linear spin-wave theory without anisotropy, and the stiffness D of ħω = Dq² is 897 meV Å², the geometric mean of three principal values that run from 350 to 1700. That is an exchange stiffness A of 3.8 pJ/m. The stiffness is for the crystal's own net moment, which is 0.47 times the sum of the model's spins. With the two so far apart, neither stiffness is given as a value. The higher magnons would be broadened by the electrons' spin flips.", "The response is on a k-mesh of 256 points, with a smearing of 0.1 eV.", "A metal's distant couplings converge slowly. In our test on 142 metals of up to 16 atoms, by the force theorem, a k-mesh 1.5 times as fine, with the couplings faded out by 36 Å, changed the mean-field temperature by a median 1%. It changed those stiffnesses and magnon speeds that we would give as values by a median 3%, and one in ten by over 14%, and it reversed the order's stability against small turns in 9 of the metals."]}, "run_times": {"this_property": ["r²SCAN single point (18 atoms, 45 k-points, spin-polarised, light settings): 25 s on 4 vCPUs (AMD EPYC).", "r²SCAN single point with exchange couplings (18 atoms, 256 k-points, spin-polarised): 7.8 min on 16 vCPUs (Intel Xeon).", "UppASD, classical Heisenberg Monte Carlo temperature scan with the model's ground state and spin waves (4 spins and 1,273 couplings per cell, supercells of some thousands of spins): 4.5 min on 2 vCPUs (AMD EPYC).", "Together these used 2.2 vCPU-hours."]}}